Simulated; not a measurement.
{"formula": "Sm2SCl4", "space_group": "C2/c", "property": "infrared spectrum", "method": {"name": "r²SCAN, from the harmonic vibrations at Γ and the Born charges", "program": "our DFT code", "known_error": "In our tests of r²SCAN on 200 measured infrared and Raman lines of 41 crystals, half of the frequencies were within 1.6% and nine in ten within 7%, soft ones worst, but no intensity was compared with a measurement; none of those tests used our PAW files with 4f in the core."}, "notes": ["By symmetry, the optical modes are 10Ag + 11Bg, seen in Raman spectra alone; and 9Au + 9Bu, seen in infrared spectra alone.", "Only a few kinds of bond are examined in naming a mode's motion, so it may also stretch others.", "The lines are at their harmonic, transverse frequencies. Stability away from Γ wasn't calculated. Intensities are areas, averaged over directions and for a mole of the formula as it's written. A relative one has the largest as 100, and is null where symmetry forbids the line. Brackets give the direction of the field that is absorbed. Only the main shares of the kinetic energy are given.", "The remaining notes are on the crystal's structure and ground state.", "Sm is calculated as trivalent, with its 4f electrons held in the core, so their moment and levels are left out. Its PAW file is pslibrary's, regenerated with an added f projector that was set by agreement with VASP.", "Sm's empty 4f level may really lie below the conduction band, and narrow the gap.", "The gap in r²SCAN is usually too narrow, unless a real 4f level lies inside it."], "structure": {"cell": {"a": 15.259, "b": 6.429, "c": 7.032, "beta": 98.06}, "sites": [["Sm", "8f", 0.1073, 0.2072, 0.0778], ["S", "4e", 0, 0.9347, 0.25], ["Cl", "8f", 0.0885, 0.3952, 0.4245], ["Cl", "8f", 0.2202, 0.0804, 0.8198]], "relaxed_in": "r²SCAN", "starting_structure": "a measured one from the Crystallography Open Database"}, "values": {"infrared_active_lines": 18, "strongest_line_cm-1": 221, "its_intensity_km_per_mol": 404, "total_intensity_km_per_mol": 1924, "highest_polar_longitudinal_frequency_cm-1": 328, "lines": [{"frequency_cm-1": 58, "symmetry": "Bg", "relative_intensity": null, "raman_active": true, "kinetic_energy": "Sm 84%, Cl 15%"}, {"frequency_cm-1": 70, "symmetry": "Au (∥ b)", "relative_intensity": 1, "raman_active": false, "kinetic_energy": "Sm 69%, Cl 26%"}, {"frequency_cm-1": 74, "symmetry": "Ag", "relative_intensity": null, "raman_active": true, "kinetic_energy": "Cl 90%"}, {"frequency_cm-1": 74, "symmetry": "Bu (⊥ b)", "relative_intensity": 19, "raman_active": false, "kinetic_energy": "Cl 61%, Sm 38%"}, {"frequency_cm-1": 83, "symmetry": "Bg", "relative_intensity": null, "raman_active": true, "kinetic_energy": "Sm 75%, Cl 23%"}, {"frequency_cm-1": 84, "symmetry": "Ag", "relative_intensity": null, "raman_active": true, "kinetic_energy": "Sm 87%"}, {"frequency_cm-1": 92, "symmetry": "Au (∥ b)", "relative_intensity": 17, "raman_active": false, "kinetic_energy": "Cl 86%"}, {"frequency_cm-1": 96, "symmetry": "Bg", "relative_intensity": null, "raman_active": true, "kinetic_energy": "Cl 60%, Sm 38%"}, {"frequency_cm-1": 98, "symmetry": "Ag", "relative_intensity": null, "raman_active": true, "kinetic_energy": "Sm 51%, Cl 49%"}, {"frequency_cm-1": 106, "symmetry": "Bu (⊥ b)", "relative_intensity": 18, "raman_active": false, "kinetic_energy": "Sm 63%, Cl 36%"}, {"frequency_cm-1": 117, "symmetry": "Au (∥ b)", "relative_intensity": 0, "raman_active": false, "kinetic_energy": "Cl 54%, Sm 46%"}, {"frequency_cm-1": 118, "symmetry": "Bu (⊥ b)", "relative_intensity": 9, "raman_active": false, "kinetic_energy": "Cl 92%"}, {"frequency_cm-1": 118, "symmetry": "Bg", "relative_intensity": null, "raman_active": true, "kinetic_energy": "Sm 60%, Cl 40%"}, {"frequency_cm-1": 135, "symmetry": "Ag", "relative_intensity": null, "raman_active": true, "kinetic_energy": "Sm 90%"}, {"frequency_cm-1": 137, "symmetry": "Au (∥ b)", "relative_intensity": 21, "raman_active": false, "kinetic_energy": "Cl 75%, Sm 24%"}, {"frequency_cm-1": 139, "symmetry": "Bu (⊥ b)", "relative_intensity": 26, "raman_active": false, "kinetic_energy": "Cl 74%, Sm 25%"}, {"frequency_cm-1": 147, "symmetry": "Ag", "relative_intensity": null, "raman_active": true, "kinetic_energy": "Cl 63%, Sm 36%"}, {"frequency_cm-1": 149, "symmetry": "Bg", "relative_intensity": null, "raman_active": true, "kinetic_energy": "Cl 70%, Sm 26%"}, {"frequency_cm-1": 153, "symmetry": "Bg", "relative_intensity": null, "raman_active": true, "kinetic_energy": "Cl 96%"}, {"frequency_cm-1": 157, "symmetry": "Au (∥ b)", "relative_intensity": 32, "raman_active": false, "kinetic_energy": "Cl 62%, Sm 37%", "motion": "stretches Sm–Cl"}, {"frequency_cm-1": 164, "symmetry": "Ag", "relative_intensity": null, "raman_active": true, "kinetic_energy": "Cl 99%"}, {"frequency_cm-1": 172, "symmetry": "Bu (⊥ b)", "relative_intensity": 37, "raman_active": false, "kinetic_energy": "Cl 88%", "motion": "stretches Sm–Cl"}, {"frequency_cm-1": 175, "symmetry": "Au (∥ b)", "relative_intensity": 1, "raman_active": false, "kinetic_energy": "Cl 73%, Sm 26%", "motion": "stretches Sm–Cl"}, {"frequency_cm-1": 179, "symmetry": "Bg", "relative_intensity": null, "raman_active": true, "kinetic_energy": "Cl 85%", "motion": "stretches Sm–Cl"}, {"frequency_cm-1": 191, "symmetry": "Ag", "relative_intensity": null, "raman_active": true, "kinetic_energy": "Cl 94%", "motion": "stretches Sm–Cl"}, {"frequency_cm-1": 195, "symmetry": "Bu (⊥ b)", "relative_intensity": 71, "raman_active": false, "kinetic_energy": "Cl 78%", "motion": "stretches Sm–Cl"}, {"frequency_cm-1": 207, "symmetry": "Ag", "relative_intensity": null, "raman_active": true, "kinetic_energy": "Cl 55%, S 40%"}, {"frequency_cm-1": 216, "symmetry": "Au (∥ b)", "relative_intensity": 20, "raman_active": false, "kinetic_energy": "Cl 86%", "motion": "stretches Sm–Cl"}, {"frequency_cm-1": 221, "symmetry": "Bu (⊥ b)", "relative_intensity": 100, "raman_active": false, "kinetic_energy": "Cl 74%", "motion": "stretches Sm–Cl"}, {"frequency_cm-1": 225, "symmetry": "Bg", "relative_intensity": null, "raman_active": true, "kinetic_energy": "Cl 93%", "motion": "stretches Sm–Cl"}, {"frequency_cm-1": 227, "symmetry": "Au (∥ b)", "relative_intensity": 54, "raman_active": false, "kinetic_energy": "Cl 52%, S 39%"}, {"frequency_cm-1": 228, "symmetry": "Ag", "relative_intensity": null, "raman_active": true, "kinetic_energy": "Cl 75%", "motion": "stretches Sm–Cl"}, {"frequency_cm-1": 238, "symmetry": "Bu (⊥ b)", "relative_intensity": 31, "raman_active": false, "kinetic_energy": "S 76%, Cl 21%", "motion": "stretches Sm–S"}, {"frequency_cm-1": 246, "symmetry": "Bg", "relative_intensity": null, "raman_active": true, "kinetic_energy": "Cl 68%, S 28%", "motion": "stretches Sm–Cl"}, {"frequency_cm-1": 262, "symmetry": "Ag", "relative_intensity": null, "raman_active": true, "kinetic_energy": "Cl 57%, S 38%", "motion": "stretches Sm–Cl"}, {"frequency_cm-1": 280, "symmetry": "Au (∥ b)", "relative_intensity": 2, "raman_active": false, "kinetic_energy": "Cl 56%, S 43%", "motion": "stretches Sm–Cl"}, {"frequency_cm-1": 281, "symmetry": "Bg", "relative_intensity": null, "raman_active": true, "kinetic_energy": "S 52%, Cl 44%"}, {"frequency_cm-1": 306, "symmetry": "Bu (⊥ b)", "relative_intensity": 17, "raman_active": false, "kinetic_energy": "S 80%, Cl 17%", "motion": "stretches Sm–S"}, {"frequency_cm-1": 308, "symmetry": "Bg", "relative_intensity": null, "raman_active": true, "kinetic_energy": "S 93%", "motion": "stretches Sm–S"}]}, "ground_state": {"method": "r²SCAN", "program": "our DFT code", "energy_above_hull_meV_per_atom": 2, "magnetic_order_without_4f_moments": "none"}, "notes_on_the_results": {"notes": ["The Born charges, as means over directions and each element's atoms, are 3.96 for Sm, −2.24 for S and −1.42 for Cl. A line's dipole needn't follow from the mean Born charges, since their principal values run from −2.99 to −1.83 for S and from −2.42 to −0.55 for Cl."]}, "run_times": {"this_property": ["Our DFT code, r²SCAN DFPT Γ-point phonons, permittivity and Born charges with their ground state (14 atoms, 30 k-points, 48-point k-mesh for the field's response in a reduced basis, 240-point k-mesh for the sum of the electric susceptibility): 4.4 min on 16 vCPUs (AMD EPYC)."]}}